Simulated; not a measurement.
{"formula": "C10H16O10Zn", "space_group": "P-1", "property": "spin–orbit splittings at the band edges", "method": {"name": "r²SCAN with spin–orbit coupling", "program": "dft", "known_error": "In our tests on 11 semiconductors with no atom heavier than tellurium, r²SCAN's split-off energies were typically 5% under the measured ones (in Carrier and Wei, arXiv:cond-mat/0403409), while its gaps are usually too narrow, and its spin splittings have had only one test against measurement (Sakano et al., arXiv:1205.3005)."}, "notes": ["The bands, and so the gap, were made self-consistent with spin–orbit coupling, with no atom moved.", "The crystal has an inversion, which with time reversal keeps every level twofold, so no band's spins are split.", "Coordinates of k are in the reciprocal axes of the conventional cell.", "The remaining notes are on the crystal's structure and ground state.", "The gap in r²SCAN+rVV10 is typically 20 to 30% too narrow, by our tests."], "structure": {"cell": {"a": 4.831, "b": 5.537, "c": 11.753, "alpha": 93.95, "beta": 94.43, "gamma": 94.96}, "sites": [["Zn", "1a", 0, 0, 0], ["H", "2i", 0.0392, 0.7013, 0.6462], ["H", "2i", 0.1596, 0.6877, 0.8426], ["H", "2i", 0.2181, 0.362, 0.9251], ["H", "2i", 0.278, 0.727, 0.3897], ["H", "2i", 0.3322, 0.3678, 0.5101], ["H", "2i", 0.3812, 0.9192, 0.8428], ["H", "2i", 0.4484, 0.2875, 0.0196], ["H", "2i", 0.4934, 0.5658, 0.3001], ["C", "2i", 0.0217, 0.8325, 0.5821], ["C", "2i", 0.1891, 0.2057, 0.5063], ["C", "2i", 0.1831, 0.7494, 0.2105], ["C", "2i", 0.2121, 0.038, 0.5891], ["C", "2i", 0.391, 0.7343, 0.3127], ["O", "2i", 0.0366, 0.3913, 0.7951], ["O", "2i", 0.2634, 0.8229, 0.8903], ["O", "2i", 0.2469, 0.9006, 0.1393], ["O", "2i", 0.2531, 0.3177, 1.0047], ["O", "2i", 0.411, 0.0599, 0.6789]], "relaxed_in": "r²SCAN+rVV10", "starting_structure": "a measured one from the Crystallography Open Database"}, "values": {"r²SCAN_gap_without_the_coupling_eV": 3.38, "r²SCAN_gap_with_the_coupling_eV": 3.38, "valence_top_at": "zone-boundary point k = (0.5, 0, −0.5)", "conduction_bottom_at": "zone-boundary point k = (0, 0, 0.5)", "valence_spin_splitting_meV": 0, "valence_spin_splitting_coefficient_α_eV_Å": 0, "conduction_spin_splitting_meV": 0, "conduction_spin_splitting_coefficient_α_eV_Å": 0}, "ground_state": {"method": "r²SCAN+rVV10", "program": "dft", "energy_above_hull_meV_per_atom": 148, "magnetic_order": "none"}, "notes_on_the_results": {"notes": ["Without the coupling, neither edge is a threefold level that lies clear of the other bands, so no split-off energy is given.", "The remaining notes are on the crystal's structure and ground state.", "Its volume ends 7% smaller than in the measured structure from which it began. The calculation leaves out thermal and zero-point expansion."]}, "run_times": {"this_property": ["r²SCAN single point, 2 runs (37 atoms): 7 s (32 k-points) and 13 s (144 k-points) on 16 vCPUs (AMD EPYC).", "r²SCAN single point with band energies, 2 runs (37 atoms, 32 k-points): 9 s (bands at 45 k-points) and 15 s (bands at 132 k-points) on 16 vCPUs (AMD EPYC).", "r²SCAN+SOC single point with band energies (37 atoms, 32 k-points, with a search for the band edges over many further k-points): 20 s on 16 vCPUs (AMD EPYC).", "Together these used 17 vCPU-minutes."]}}